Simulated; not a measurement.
{"formula": "Ti3SnB", "space_group": "Pm-3m", "property": "Mössbauer parameters", "of": {"nucleus": "119Sn"}, "method": {"name": "r²SCAN", "program": "dft", "known_error": "In our tests its isomer shifts missed 27 measured ones by 0.12 mm/s on average, and its splittings were typically a quarter off, and too large for tin(II)."}, "notes": ["The parameters are for atoms at rest. Velocities are for the γ ray of 23.87 keV.", "The isomer shift is against CaSnO₃ or SnO₂, from the density at the nucleus by a straight line that is fitted to the measured shifts of 27 sites. How well it ranks similar crystals hasn't been tested.", "The values leave out spin–orbit coupling."], "values": {"sites": {"Sn": {"isomer_shift_mm_per_s": 1.52, "quadrupole_splitting_mm_per_s": 0}}}, "structure": {"cell": {"a": 4.304}, "sites": [["Ti", "3c", 0, 0.5, 0.5], ["Sn", "1a", 0, 0, 0], ["B", "1b", 0.5, 0.5, 0.5]], "relaxed_in": "r²SCAN", "starting_structure": "a calculated one from the Alexandria database"}, "ground_state": {"method": "r²SCAN", "program": "dft", "energy_above_hull_meV_per_atom": 60, "magnetic_order": "none"}, "notes_on_the_results": {"notes": ["By Löwdin's projections, Sn's valence shell holds 1.39 s and 3.30 p electrons. These counts move charge from anions to cations, so they compare only between sites with like neighbours, and to about 0.03 electron. In a few test crystals an s electron was worth about +3.6 mm/s of shift, and a p electron −0.4."]}, "run_times": {"this_property": ["r²SCAN single point with electric field gradients, 2 runs (5 atoms): 15 s (2,916 k-points) and 19 s (5,324 k-points) on 4 vCPUs (Intel Xeon).", "r²SCAN single point (5 atoms, 1,024 k-points): 11 s on 4 vCPUs (Intel Xeon).", "Together these used 3.0 vCPU-minutes."]}}